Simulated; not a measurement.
{"formula": "Eu2BrClF2", "space_group": "P4mm", "property": "lattice thermal conductivity", "of": {"temperature_K": 300}, "method": {"name": "the phonons' Boltzmann equation with three-phonon, four-phonon and isotope scattering but none by spins, and wave-like tunnelling between branches, on forces from r²SCAN", "program": "The DFT code, phono3py 4.13 and FourPhonon 1.3, with our own scripts for the force constants", "known_error": "In our test of r²SCAN near 300 K on 44 crystals that are bonded in three dimensions, it lay typically 13% above single crystals' measured values and 50% above polycrystals', and one in ten was off by a factor of 2. None of those was a metal or a magnet, or held hydrogen."}, "notes": ["Br and Cl are ordered here on sites with like surroundings, over which a real sample may mix them at random. The conductivity is the ordered model's. Scattering by disorder is left out, so the disordered alloy's may be several times lower, above all where it mixes unlike masses.", "The conductivity is a mean over directions, for the perfect lattice as it is at 0 K, whether or not that survives to this temperature.", "The force constants were fitted to the forces in 156 randomly displaced supercells, with Born charges found by perturbation theory with PBEsol+U, on the crystal as relaxed in that, with a U of 8.8 eV on Eu.", "The forces are those of the ferromagnetic state that was calculated, at 0 K. Heat that the spins carry is left out, and so is their scattering of phonons. That scattering would lower the lattice's part, above all where the spins are disordered. In our test at 300 K, MnF₂, MnO and MnTe, and NiO and Fe₂O₃ with a U, came out at 0.7 to 1.4 times their measured conductivities, but Cr₂O₃ at 3.4 times.", "The strongest bonds set the cubic forces' share, which says little of a loosely held atom.", "The carriers' medians are weighted by the heat that each mode carries, and that of the free path needn't be the product of the other two. These medians follow whichever modes still carry the heat, so more scattering can raise them.", "The carriers' speed along a direction is only its part that way, and the figures that name no direction are of the mean.", "Branches are counted from the lowest at each wavevector.", "The phonons' mesh has 2,025 wavevectors, and a listed mode's share of the heat is that of all its equivalent wavevectors together. The modes nearest Γ also stand for the longer waves that the mesh misses, so their shares, and those of the lowest frequencies, depend on the mesh.", "Tunnelling between branches is in the conductivity, and is left out of the shares of the heat and of the medians.", "An element's sites are numbered in the order in which the structure lists them.", "The heat capacity and the diffusivity too are the vibrations' alone.", "Wavevectors q are in the reciprocal axes of the conventional cell.", "The remaining notes are on the crystal's structure and ground state.", "r²SCAN can make the volume of a compound of divalent Eu 5% too small.", "r²SCAN puts europium's filled 4f states too high, so the real gap may be much wider than r²SCAN's.", "r²SCAN can choose the wrong magnetic order, or give one to a crystal that really has none."], "caution": "The crystal's structure or ground state is in some doubt; see the notes after the results.", "values": {"conductivity_W_per_m_K": 2.1, "conductivity_by_axis_W_per_m_K": {"a": 2.5, "b": 2.5, "c": 1.2}, "isotopically_pure_conductivity_W_per_m_K": 2.1, "conductivity_in_100_nm_grains_W_per_m_K": 1.7, "conductivity_by_axis_within_one_100_nm_grain_W_per_m_K": {"a": 2.0, "b": 2.0, "c": 0.96}, "frequency_below_which_heat_is_carried_in_100_nm_grains_cm-1": {"50%": 57, "90%": 230}, "percent_of_heat_by_the_lowest_three_branches_in_100_nm_grains": 70, "lattice_thermal_diffusivity_mm2_per_s": 1.1, "isochoric_heat_capacity_MJ_per_m3_K": 1.9, "heat_carriers": {"median_free_path_nm": 13, "median_speed_km_per_s": 1.9, "median_lifetime_ps": 6.7, "percent_of_heat_capacity_that_carries_half_the_heat": 1.8}, "heat_carriers_along_the_best_direction": {"median_speed_km_per_s": 1.5, "median_lifetime_ps": 6.4, "percent_of_heat_capacity_that_carries_half_the_heat": 1.2}, "heat_carriers_along_the_worst_direction": {"median_speed_km_per_s": 1.2, "median_lifetime_ps": 9.2, "percent_of_heat_capacity_that_carries_half_the_heat": 0.59}, "frequency_below_which_heat_is_carried_cm-1": {"50%": 46, "90%": 160}, "percent_of_heat_by_frequency_cm-1": {"0 to 50": 54, "50 to 100": 30, "100 to 150": 6, "150 to 200": 0, "200 to 250": 4, "250 to 300": 4, "over 300": 2}, "percent_of_heat_by_branch": {"1": 21, "2": 26, "3": 29, "4": 4, "5": 4, "6": 2, "7 to 18": 15}, "modes_that_carry_the_most_heat": [{"branch": 3, "at": "q = (1/15, 0, 0)", "equivalent_wavevectors": 4, "frequency_cm-1": 20, "speed_km_per_s": 3.7, "lifetime_ps": 64, "percent_of_heat": 5.6}, {"branch": 3, "at": "q = (1/15, 0, 1/9)", "equivalent_wavevectors": 8, "frequency_cm-1": 27, "speed_km_per_s": 3.5, "lifetime_ps": 21, "percent_of_heat": 2.8}, {"branch": 1, "at": "q = (1/15, 1/15, 0)", "equivalent_wavevectors": 4, "frequency_cm-1": 16, "speed_km_per_s": 2.1, "lifetime_ps": 100, "percent_of_heat": 2.4}, {"branch": 1, "at": "q = (1/15, 0, 1/9)", "equivalent_wavevectors": 8, "frequency_cm-1": 12, "speed_km_per_s": 1.6, "lifetime_ps": 75, "percent_of_heat": 2.1}, {"branch": 3, "at": "q = (0, 0, 1/9)", "equivalent_wavevectors": 2, "frequency_cm-1": 16, "speed_km_per_s": 3.0, "lifetime_ps": 54, "percent_of_heat": 1.4}, {"branch": 2, "at": "q = (1/15, 1/15, 1/9)", "equivalent_wavevectors": 8, "frequency_cm-1": 20, "speed_km_per_s": 2.1, "lifetime_ps": 34, "percent_of_heat": 1.4}, {"branch": 3, "at": "q = (1/15, 1/15, 1/9)", "equivalent_wavevectors": 8, "frequency_cm-1": 34, "speed_km_per_s": 3.5, "lifetime_ps": 12, "percent_of_heat": 1.4}, {"branch": 3, "at": "q = (1/15, 1/15, 0)", "equivalent_wavevectors": 4, "frequency_cm-1": 29, "speed_km_per_s": 3.7, "lifetime_ps": 19, "percent_of_heat": 1.4}], "heat_capacity_weighted_anharmonic_linewidth_percent_of_frequency": 2.7, "cubic_forces_at_classical_thermal_displacements_percent_of_harmonic": 19, "four_phonon_percent_of_heat_carrying_phonons_scattering": 10, "tunnelling_percent_of_conductivity": 5}, "structure": {"cell": {"a": 4.127, "c": 7.238}, "sites": [["Eu", "1a", 0, 0, 0], ["Eu", "1b", 0.5, 0.5, 0.3911], ["Br", "1a", 0, 0, 0.5595], ["Cl", "1b", 0.5, 0.5, 0.857], ["F", "2c", 0.5, 0, 0.1982]], "relaxed_in": "r²SCAN", "starting_structure": "a calculated one, made by putting other elements into a structure from the Materials Project or the Crystallography Open Database and relaxing it with the learned potential PET-OMat"}, "ground_state": {"method": "r²SCAN", "program": "dft", "energy_above_hull_meV_per_atom": 6, "magnetic_order": "ferromagnetic", "kind_of_order_is_decided_in_this_method": false}, "notes_on_the_results": {"notes": ["The conductivity would be 12% higher without four-phonon scattering, and 2% lower in the relaxation-time approximation.", "Our own correction for the longest sound waves, which phono3py's mesh samples poorly, gives 9% of the conductivity.", "The grains' walls are taken to scatter every phonon. The conductivity in grains includes 0.11 W/(m K) of tunnelling, which was calculated again with the walls' scattering added to the modes' widths. The values by axis within one grain include tunnelling.", "Tunnelling isn't calculated again for the mean values without four-phonon scattering and with one isotope of each element, but is held at 0.11 W/(m K).", "By the fitted force constants, the lowest optical mode at Γ is 77 cm⁻¹, moving the atoms mostly perpendicular to c, with 83% of its kinetic energy on Eu (56% on Eu1 and 27% on Eu2) and 16% on Br; and the lowest mode of the waves that double the cell, at Z, is 37 cm⁻¹, moving the atoms mostly perpendicular to c, with 79% of its kinetic energy on Eu (40% on Eu2 and 39% on Eu1) and 11% on Br. Under 40 cm⁻¹ the fit can be off by tens of cm⁻¹, and can hide a weak instability. A mode can be low because its atoms are heavy, so these shares needn't show which atom is held most loosely.", "A separate calculation of its harmonic spectrum, by frozen waves, found no imaginary mode at its own wavevectors.", "The remaining notes are on the crystal's structure and ground state.", "The magnetic order is undecided, since the lowest states are too close to rank with confidence.", "The gap depends on the order: in r²SCAN and on the same k-points, another state, with opposed spins and no net moment, has a gap that is 0.15 eV wider."]}, "run_times": {"this_property": ["Drawing of randomly displaced supercells: 1 s on 4 vCPUs (AMD EPYC).", "r²SCAN single point, 110 runs (spin-polarised): from 11 s (24 atoms, 12 k-points) to 61 s (30 atoms, 3×3×3 k-mesh) on 16 vCPUs (Intel Xeon), summing to 46 min.", "r²SCAN single point, 50 runs (spin-polarised): from 39 s (18 atoms, 12 k-points) to 90 s (18 atoms, 18 k-points) on 4 vCPUs (Intel Xeon), summing to 49 min.", "PBEsol+U single point, 2 runs (6 atoms, spin-polarised): 12 s (72 k-points) and 24 s (300 k-points) on 4 vCPUs (Intel Xeon).", "PBEsol+U relaxation (6 atoms, 72 k-points, spin-polarised, 6 steps): 23 s on 4 vCPUs (Intel Xeon).", "PBEsol+U single point with band energies, 2 runs (6 atoms, 300 k-points, spin-polarised): 22 s (bands at 3 k-points) and 26 s (bands at 66 k-points) on 4 vCPUs (Intel Xeon).", "PBEsol+U DFPT permittivity and Born charges with their ground state (6 atoms, 72 k-points, further k-points of its own for the field's response, spin-polarised): 55 s on 4 vCPUs (Intel Xeon).", "phono3py and FourPhonon, phonon Boltzmann transport with three-phonon scattering and randomly sampled four-phonon processes, after a fit of force constants to given forces (6 atoms, 2,025 three-phonon q-points): 3.1 min on 16 vCPUs (Intel Xeon).", "Together these used 17 vCPU-hours."]}}